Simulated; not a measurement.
{"formula": "Nb3Ge", "space_group": "Pm-3n", "property": "relaxed structure and ground state", "method": {"name": "HSEsol", "program": "dft", "in_general": "The crystal is relaxed with density functional theory in a plane-wave PAW code, using HSEsol, a hybrid of PBEsol with a quarter of exact exchange at short range, with spin. DFT starts from a learned potential's guess (PET-MAD or PET-OMat) where that lies near the starting structure, and from the starting structure too where the guess goes far. A few collinear magnetic orders are tried wherever a moment survives, and the relaxation keeps the starting symmetry unless such an order lowers it. All this is at 0 K, for perfectly ordered crystals, without zero-point energy, spin–orbit coupling, a Hubbard U or long-range dispersion forces. Here r²SCAN relaxes each crystal first and searches its magnetic orders. HSEsol then relaxes it again on a coarser k-mesh, and its energy is corrected to the usual mesh by the change that r²SCAN shows between the two. In HSE06, where we tested it, that leaves an error of about 2 meV per atom in an insulator, and up to 20 in a metal. Where both functionals give a crystal no moments and a gap of over 0.15 eV, and r²SCAN shows that the coarser mesh displaces its structure, that is corrected in the same way.", "caveats": ["HSEsol keeps HSE06's screening length, which HSE06's authors chose partly by its agreement with 13 solids' measured band gaps."]}, "notes": ["HSEsol began from r²SCAN's result, and ran on a coarser k-mesh. Its energy is corrected to the usual mesh by the change that r²SCAN shows between the two, which in a metal leaves it uncertain by 5 to 20 meV per atom."], "values": {"volume_Å3_per_atom": 16.51, "density_g_per_cm3": 8.83, "formation_energy_eV_per_atom": -0.411, "band_gap_eV": 0.0, "magnetic_order": "ferromagnetic", "net_spin_moment_μB_per_formula_unit": 0.71, "largest_atomic_spin_moment_μB": 0.12}, "structure": {"cell": {"a": 5.093}, "sites": [["Nb", "6c", 0.25, 0, 0.5], ["Ge", "2a", 0, 0, 0]], "relaxed_in": "HSEsol", "starting_structure": "a calculated one from the Materials Project", "before_relaxation": {"space_group": "Pm-3n", "cell": {"a": 5.172}, "sites": [["Nb", "6c", 0.25, 0, 0.5], ["Ge", "2a", 0, 0, 0]]}}, "notes_on_the_results": {"notes": ["Relaxed Nb₃Ge: space group Pm-3n, 8 atoms in the primitive cell, 16.51 Å³ per atom, 8.83 g/cm³", "Neighbours: Nb has 10 Nb (2 at 2.55 and 8 at 3.12 Å) and 4 Ge at 2.85 Å. Ge has 12 Nb at 2.85 Å [icosahedron].", "Formation energy: −0.411 eV per atom, from bcc Nb (space group Im-3m) and Ge (space group Fd-3m).", "Magnetism: ferromagnetic, with a net moment of 0.71 μB per formula unit (μ₀M = 0.125 T). The moments within atomic spheres, whose radii are about 0.4 of each atom's shortest bond and so grow with it, are Nb 0.12 μB. This order is the lowest that a search in r²SCAN found from seven collinear starts. In r²SCAN itself, the best order with opposed spins lies 1.5 meV per Nb above parallel spins.", "r²SCAN had relaxed the crystal to 17.04 Å³ per atom.", "Band gap (HSEsol): none, so it is a metal."]}, "run_times": {"this_calculation": ["r²SCAN single point, 12 runs: from 7 s (8 atoms, 256 k-points, light settings) to 34 s (16 atoms, 128 k-points, spin-polarised, light settings) on 4 vCPUs (Intel Xeon), summing to 3.0 min.", "r²SCAN single point, 2 runs (16 atoms, 128 k-points, spin-polarised, light settings): 6 to 9 s each on 16 vCPUs.", "r²SCAN relaxation (8 atoms, 7×7×7 k-mesh, spin-polarised, 4 steps): 6 s on 16 vCPUs (AMD EPYC).", "HSEsol single point, 2 runs (8 atoms, 5×5×5 k-mesh): 14 s and 53 s (spin-polarised) on 16 vCPUs (AMD EPYC).", "HSEsol relaxation, 2 runs (8 atoms, 5×5×5 k-mesh, 5 steps): 98 s and 3.0 min (spin-polarised) on 16 vCPUs (AMD EPYC).", "Together these used 1.8 vCPU-hours."]}}